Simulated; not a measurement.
{"material": "amorphous SiO₂/largely crystalline HfO₂ with an oxide layer of 50% In and 50% Sn", "family": "dipole layers between amorphous silica and largely crystalline hafnia", "design": {"dopant": "Sn", "codopant": "In", "share": 50}, "added_cations_1e14_per_cm2": {"In": 3.63, "Sn": 3.63}, "method": "Learned potentials made this structure. NEP89 quenched the two films, and PET-MAD relaxed them, and then, with every mass set to 25 u, melted the middle of the stack at 5000 K, held it at 3200 K for 4.5 ps, cooled it to 1400 K in 9 ps and then to 100 K, and relaxed it. r²SCAN at 500 eV (PAW, Γ point, dipole correction) then relaxed it for up to 12 steps, towards 0.12 eV/Å. Atoms tagged 0 stayed where the potentials put them, and those tagged 2 moved as one body. The undoped stacks' and crystalline oxides' values were calculated beforehand in the DFT code, with the same PAW files. A threshold shift is the vacuum step of a blank, which is the same stack with a layer of HfO₂, less this stack's.", "check_against_measurements": "This method missed its check: for six elements, differences between mean shifts were 0.32 V off, where 0.25 was allowed and predicting no change gives 0.44. That supports a large change's direction, and not its size. The other quantities are unchecked. No measured shift was compared for In. No measured shift was compared for Sn.", "limits": "There is no silicon channel, gate metal or fixed charge, and the layer was put at the interface by hand. The potentials have no explicit long-range electrostatics. PET-MAD's energies favour large dipoles more than r²SCAN's do, so it probably exaggerates differences between layers. The slab's free faces can set its gap. The melt's height is fixed by an assumed volume for each oxide, which the added thickness mostly repeats.", "note": "This is one small glass. Its step scatters from glass to glass by 0.6 to 1.2 V, depending on the layer, so only the mean of many is a prediction. A state's shares are as the DFT code divides it among the atoms, and another division would give other shares.", "zero_of_the_shifts": "The blank only adds HfO₂ to HfO₂, which should shift nothing, yet its vacuum step lies 0.26 ± 0.05 V from that of the stack with no layer, for an unknown cause. So the zero of these shifts is unsure by about that much, and those from the blank were mostly more negative than the measured ones. This layer's mean shift is negative from the blank and positive from the stack with no layer, so the calculation doesn't show which way it moves a threshold.", "threshold_shift_of_all_cells_V": {"mean": -0.106, "standard_error": 0.069, "cells": 125, "mean_from_the_stack_with_no_layer": 0.149}, "r2SCAN": {"vacuum_step_hafnia_less_silica_eV": -1.575, "slab_gap_eV": 2.209, "highest_filled_state_shares": {"O": 0.94, "Si": 0.05, "Hf": 0.0, "In": 0.0, "Sn": 0.0}, "lowest_empty_state_shares": {"O": 0.57, "Si": 0.02, "Hf": 0.06, "In": 0.24, "Sn": 0.11}, "threshold_shift_V": -0.369, "largest_force_left_eV_per_angstrom": 0.053, "dopants": {"In": {"effective_coordination_number": 4.74, "oxygen_bond_angstrom": 2.111, "share_of_its_oxygens_on_Si": 0.16, "share_of_its_oxygens_on_Hf": 0.84}, "Sn": {"effective_coordination_number": 5.21, "oxygen_bond_angstrom": 2.035, "share_of_its_oxygens_on_Si": 0.41, "share_of_its_oxygens_on_Hf": 0.68}}, "Si_O_Si_bridges": 40, "oxygens_on_one_Si": 15, "O_O_bonds": 0}, "structure_from_the_learned_potentials": {"cell_angstrom": [10.5, 10.5, 29.0], "elements": "O O O O O Si Si O Si Si Si Si O O O O O O Si O O O Si O Si Si O Si Si O O O O O O Si O O O O Si O O O O Si Si Si O O O Si Si Si O O O O O O O Si O O O Si O O Si Si O O Hf Hf O Hf Hf O Hf O O O O O Hf O O O O Hf O O Hf Hf Hf Hf Hf O Hf O O Hf Hf O O O O O O O O Hf O O Hf O Hf O O O O O Hf O O Hf O O O O O Hf O O O O Hf O Hf O O O Hf O O In O Sn Sn O O O O O O O Sn O O O In Sn O O In In", "tags": "1110001010101101001111000100110001011100111010110101001111011100011100002121211222111211111221211111222121112222222222212111111221222111211212221111111111111111111111", "positions_angstrom": [[7.724, 0.297, 10.265], [1.411, 8.044, 9.974], [7.118, 9.464, 18.146], [3.056, 2.138, 5.322], [9.836, 2.84, 7.614], [6.588, 8.017, 8.571], [0.804, 8.906, 14.029], [6.633, 6.939, 7.367], [2.964, 8.203, 9.454], [5.746, 5.693, 6.879], [6.357, 3.575, 11.234], [9.728, 3.36, 6.06], [9.646, 9.13, 10.269], [5.244, 10.245, 15.113], [7.892, 8.933, 8.416], [2.324, 1.979, 12.039], [4.562, 0.267, 6.489], [6.863, 2.815, 7.554], [6.915, 6.445, 11.223], [10.39, 2.635, 11.584], [0.709, 2.508, 14.24], [6.522, 7.416, 10.026], [1.737, 2.535, 6.155], [1.404, 1.349, 7.231], [3.181, 6.99, 6.734], [1.037, 5.697, 10.109], [0.522, 5.616, 8.564], [4.098, 9.515, 7.356], [0.555, 9.005, 11.001], [4.826, 8.649, 13.186], [2.936, 9.624, 8.507], [5.341, 8.984, 8.245], [10.031, 4.957, 6.185], [1.107, 10.472, 11.292], [1.696, 6.51, 6.333], [1.024, 1.595, 11.132], [3.787, 8.023, 10.865], [3.272, 6.578, 13.287], [3.284, 7.019, 8.369], [5.412, 4.876, 8.24], [5.995, 9.575, 13.821], [0.886, 1.766, 9.55], [7.136, 4.924, 10.713], [1.871, 3.975, 6.924], [5.659, 3.89, 12.633], [6.883, 3.196, 5.96], [2.474, 5.448, 14.144], [2.214, 2.549, 13.538], [3.531, 8.483, 6.233], [2.932, 3.987, 13.593], [0.426, 2.668, 5.199], [4.263, 7.419, 12.322], [5.512, 3.273, 8.354], [0.095, 1.511, 8.187], [10.358, 5.936, 11.156], [8.058, 6.983, 12.185], [2.441, 5.266, 10.525], [8.718, 4.51, 13.319], [6.562, 4.777, 5.83], [6.325, 0.109, 12.586], [8.85, 0.722, 12.766], [8.707, 9.986, 9.264], [9.449, 0.382, 8.089], [4.343, 6.039, 6.154], [8.344, 2.953, 5.352], [7.568, 0.792, 11.806], [5.561, 2.942, 9.947], [5.57, 6.444, 12.177], [0.892, 5.282, 7.025], [4.426, 1.811, 6.112], [4.299, 2.592, 7.536], [5.72, 2.302, 5.264], [7.211, 1.82, 23.37], [7.228, 2.825, 19.699], [1.958, 0.676, 23.79], [0.13, 8.171, 19.711], [3.71, 1.826, 23.37], [5.427, 9.502, 20.088], [8.875, 0.195, 18.441], [1.955, 5.93, 23.798], [0.208, 3.08, 21.791], [8.958, 8.37, 23.739], [5.41, 7.011, 20.06], [2.014, 9.326, 20.201], [0.194, 3.003, 19.485], [5.463, 0.676, 23.793], [2.473, 3.33, 17.673], [10.229, 1.754, 17.754], [2.023, 4.272, 20.101], [3.589, 3.014, 19.556], [7.166, 1.496, 17.927], [0.205, 5.605, 21.983], [3.706, 7.08, 23.368], [10.369, 1.048, 15.775], [8.958, 9.737, 22.261], [3.843, 3.245, 16.17], [7.128, 8.126, 19.707], [8.942, 4.225, 20.112], [9.755, 6.266, 13.041], [8.806, 9.483, 20.137], [8.956, 5.928, 23.801], [0.207, 1.823, 23.371], [5.459, 9.741, 22.265], [1.965, 1.748, 19.721], [5.458, 5.932, 23.797], [5.297, 1.702, 19.695], [10.144, 7.868, 14.588], [0.141, 9.659, 18.429], [7.21, 0.355, 21.973], [5.457, 3.118, 23.745], [8.959, 3.114, 23.753], [1.957, 9.744, 22.261], [1.955, 8.371, 23.734], [0.207, 8.331, 21.781], [7.208, 7.077, 23.37], [0.207, 0.358, 21.975], [8.958, 4.487, 22.278], [7.217, 3.078, 21.792], [5.454, 8.372, 23.74], [0.085, 4.594, 18.127], [3.709, 8.332, 21.782], [0.908, 5.622, 13.952], [8.883, 5.659, 18.41], [1.674, 7.058, 19.16], [3.843, 6.467, 18.16], [5.458, 0.208, 18.364], [8.933, 1.718, 19.87], [7.213, 8.327, 21.783], [3.707, 5.604, 21.985], [3.749, 9.462, 18.08], [3.711, 0.358, 21.977], [5.458, 4.492, 22.275], [1.96, 3.117, 23.745], [4.293, 1.311, 16.986], [9.518, 7.28, 17.362], [7.471, 2.432, 11.649], [0.206, 7.079, 23.367], [7.046, 6.697, 18.121], [3.625, 8.022, 19.61], [8.957, 0.671, 23.791], [1.714, 0.45, 16.491], [7.21, 5.604, 21.984], [1.955, 4.49, 22.274], [3.71, 3.08, 21.788], [8.959, 6.946, 19.94], [6.647, 5.136, 13.952], [8.771, 2.302, 15.173], [8.533, 8.123, 15.795], [9.323, 2.636, 13.203], [2.88, 5.205, 15.746], [3.192, 1.784, 14.621], [7.307, 8.889, 14.418], [4.81, 3.805, 17.892], [7.473, 4.137, 18.057], [0.622, 8.284, 12.469], [0.332, 10.404, 14.221], [5.536, 5.533, 18.611], [2.327, 8.872, 14.62], [9.061, 10.118, 16.375], [5.721, 3.818, 15.412], [1.962, 0.136, 18.502], [3.339, 10.426, 15.494], [7.911, 6.268, 15.142], [5.542, 4.237, 20.18], [7.243, 2.888, 16.377], [2.023, 5.416, 17.86]]}, "structure_after_r2SCAN": {"cell_angstrom": [10.5, 10.5, 29.0], "elements": "O O O O O Si Si O Si Si Si Si O O O O O O Si O O O Si O Si Si O Si Si O O O O O O Si O O O O Si O O O O Si Si Si O O O Si Si Si O O O O O O O Si O O O Si O O Si Si O O Hf Hf O Hf Hf O Hf O O O O O Hf O O O O Hf O O Hf Hf Hf Hf Hf O Hf O O Hf Hf O O O O O O O O Hf O O Hf O Hf O O O O O Hf O O Hf O O O O O Hf O O O O Hf O Hf O O O Hf O O In O Sn Sn O O O O O O O Sn O O O In Sn O O In In", "tags": "1110001010101101001111000100110001011100111010110101001111011100011100002121211222111211111221211111222121112222222222212111111221222111211212221111111111111111111111", "positions_angstrom": [[7.615, 0.307, 10.242], [1.353, 8.099, 9.941], [6.784, 9.528, 17.9], [3.056, 2.138, 5.322], [9.836, 2.84, 7.614], [6.588, 8.017, 8.571], [0.662, 8.89, 14.004], [6.633, 6.939, 7.367], [2.909, 8.208, 9.428], [5.746, 5.693, 6.879], [6.23, 3.597, 11.224], [9.728, 3.36, 6.06], [9.606, 9.235, 10.307], [5.045, 10.274, 15.111], [7.892, 8.933, 8.416], [2.194, 2.168, 11.944], [4.562, 0.267, 6.489], [6.863, 2.815, 7.554], [6.823, 6.479, 11.214], [10.18, 2.531, 11.439], [0.507, 2.52, 14.095], [6.426, 7.427, 10.015], [1.737, 2.535, 6.155], [1.404, 1.349, 7.231], [3.181, 6.99, 6.734], [0.955, 5.694, 10.125], [0.522, 5.616, 8.564], [4.098, 9.515, 7.356], [0.528, 9.047, 10.996], [4.575, 8.695, 13.177], [2.936, 9.624, 8.507], [5.341, 8.984, 8.245], [10.031, 4.957, 6.185], [1.124, 10.496, 11.32], [1.696, 6.51, 6.333], [0.939, 1.604, 11.091], [3.722, 8.024, 10.832], [3.158, 6.533, 13.207], [3.284, 7.019, 8.369], [5.412, 4.876, 8.24], [5.76, 9.606, 13.799], [0.92, 1.756, 9.517], [7.022, 4.947, 10.73], [1.871, 3.975, 6.924], [5.48, 3.924, 12.584], [6.883, 3.196, 5.96], [2.312, 5.492, 14.102], [2.042, 2.517, 13.492], [3.531, 8.483, 6.233], [2.798, 3.93, 13.816], [0.426, 2.668, 5.199], [4.139, 7.43, 12.293], [5.512, 3.273, 8.354], [0.095, 1.511, 8.187], [10.222, 5.949, 11.098], [7.972, 7.076, 12.124], [2.351, 5.323, 10.616], [8.542, 4.561, 13.189], [6.562, 4.777, 5.83], [6.134, 0.12, 12.552], [8.669, 0.715, 12.77], [8.659, 10.026, 9.264], [9.449, 0.382, 8.089], [4.343, 6.039, 6.154], [8.344, 2.953, 5.352], [7.408, 0.771, 11.79], [5.499, 2.924, 9.934], [5.503, 6.514, 12.212], [0.892, 5.282, 7.025], [4.426, 1.811, 6.112], [4.299, 2.592, 7.536], [5.72, 2.302, 5.264], [6.818, 1.894, 23.104], [6.839, 2.899, 19.459], [1.565, 0.751, 23.523], [-0.282, 8.202, 19.401], [3.317, 1.901, 23.103], [5.001, 9.571, 19.796], [8.525, 0.278, 18.222], [1.562, 6.004, 23.531], [-0.186, 3.154, 21.524], [8.565, 8.444, 23.472], [5.062, 7.086, 19.828], [1.677, 9.411, 19.931], [-0.174, 3.073, 19.228], [5.069, 0.751, 23.526], [2.081, 3.37, 17.404], [9.886, 1.834, 17.542], [1.667, 4.378, 19.822], [3.226, 3.098, 19.306], [6.822, 1.554, 17.694], [-0.188, 5.68, 21.716], [3.312, 7.154, 23.101], [10.114, 1.09, 15.578], [8.565, 9.812, 21.994], [3.512, 3.31, 15.943], [6.775, 8.18, 19.453], [8.553, 4.312, 19.852], [9.611, 6.293, 12.987], [8.423, 9.543, 19.88], [8.562, 6.002, 23.534], [-0.186, 1.897, 23.104], [5.066, 9.816, 21.998], [1.583, 1.861, 19.536], [5.064, 6.007, 23.53], [4.956, 1.787, 19.454], [9.974, 7.871, 14.537], [-0.211, 9.781, 18.234], [6.817, 0.429, 21.706], [5.064, 3.193, 23.478], [8.566, 3.189, 23.486], [1.564, 9.818, 21.994], [1.561, 8.446, 23.467], [-0.186, 8.406, 21.514], [6.815, 7.152, 23.103], [-0.186, 0.433, 21.708], [8.564, 4.562, 22.011], [6.824, 3.152, 21.525], [5.061, 8.447, 23.473], [-0.285, 4.684, 17.89], [3.315, 8.406, 21.514], [0.762, 5.576, 13.817], [8.5, 5.691, 18.2], [1.324, 7.137, 18.954], [3.489, 6.598, 17.956], [5.14, 0.29, 18.117], [8.552, 1.8, 19.64], [6.819, 8.401, 21.516], [3.314, 5.679, 21.718], [3.409, 9.554, 17.696], [3.318, 0.432, 21.71], [5.065, 4.567, 22.008], [1.566, 3.192, 23.478], [3.99, 1.45, 16.842], [9.256, 7.442, 17.351], [7.323, 2.435, 11.669], [-0.187, 7.154, 23.1], [6.692, 6.768, 17.844], [3.275, 8.118, 19.353], [8.563, 0.746, 23.524], [1.426, 0.562, 16.338], [6.816, 5.678, 21.717], [1.562, 4.565, 22.007], [3.316, 3.154, 21.521], [8.541, 6.982, 19.747], [6.481, 5.194, 13.896], [8.539, 2.396, 15.008], [8.324, 8.177, 15.692], [9.111, 2.68, 13.047], [2.664, 5.401, 15.695], [2.992, 1.65, 14.482], [7.042, 8.823, 14.332], [4.381, 3.95, 17.681], [7.095, 4.193, 17.814], [0.561, 8.276, 12.439], [0.206, 10.397, 14.101], [5.164, 5.631, 18.366], [2.131, 8.8, 14.694], [8.769, 10.182, 16.157], [5.437, 3.927, 15.289], [1.598, 0.252, 18.33], [3.115, 10.371, 15.545], [7.829, 6.273, 15.075], [5.17, 4.325, 19.927], [6.955, 2.909, 16.15], [1.678, 5.484, 17.668]]}, "run_times": ["melt and quench of 2 cells with the learned potential PET-MAD, 64 runs (166 atoms): 2,500 to 6,075 s each on 4 vCPUs (AMD EPYC, Intel Xeon).", "r²SCAN relaxation, 127 runs (166 atoms): 131 to 1,155 s each on 16 vCPUs (AMD EPYC, Intel Xeon).", "HSE06 single point, 4 runs (166 atoms): 437 to 1,219 s each on 16 vCPUs (AMD EPYC, Intel Xeon)."]}